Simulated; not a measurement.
{"formula": "KI", "space_group": "Fm-3m", "property": "relaxed structure and ground state", "method": {"name": "r²SCAN", "program": "dft", "spin_orbit_shift_from": {"band gap": "r²SCAN+SOC", "formation energy": "r²SCAN+SOC"}, "in_general": "The crystal is relaxed with density functional theory in a plane-wave PAW code, using r²SCAN, a meta-GGA functional, with spin. DFT starts from a learned potential's guess (PET-MAD or PET-OMat) where that lies near the starting structure, and from the starting structure too where the guess goes far. A few collinear magnetic orders are tried wherever a moment survives, and the relaxation keeps the starting symmetry unless such an order lowers it. All this is at 0 K, for perfectly ordered crystals, without zero-point energy, spin–orbit coupling, a Hubbard U or long-range dispersion forces."}, "structure": {"cell": {"a": 7.093}, "sites": [["K", "4a", 0, 0, 0], ["I", "4b", 0.5, 0.5, 0.5]], "relaxed_in": "r²SCAN", "starting_structure": "a measured one from the Crystallography Open Database", "before_relaxation": {"space_group": "Fm-3m", "cell": {"a": 7.049}, "sites": [["K", "4a", 0, 0, 0], ["I", "4b", 0.5, 0.5, 0.5]]}}, "values": {"volume_Å3_per_atom": 44.6, "density_g_per_cm3": 3.09, "formation_energy_eV_per_atom": -1.71, "cohesive_energy_eV_per_atom": 2.76, "band_gap_eV": 4.58, "least_direct_gap_eV": 4.58, "formation_energy_with_spin_orbit_eV_per_atom": -1.695, "band_gap_with_spin_orbit_eV": 4.27, "magnetic_order": "none"}, "measured": ["Measured at an unlisted temperature: a = 7.066 Å (Wyckoff, Crystal Structures, volume 1, 1963; COD 9008654). The relaxed volume is 1.1% larger.", "The calculation began from the structure of COD 9009735 (the Crystallography Open Database).", "That cell is probably in kX units, and so 0.2% too short, which makes its volume 0.6% too small."], "notes_on_the_results": {"notes": ["Relaxed KI: space group Fm-3m, 2 atoms in the primitive cell, 44.60 Å³ per atom, 3.09 g/cm³", "Neighbours: K has 6 I at 3.55 Å [KI₆ octahedron]. I has 6 K at 3.55 Å.", "Formation energy: −1.710 eV per atom, from bcc K (space group Im-3m) and solid I₂ (space group Cmce).", "Magnetism: no moments survive from a start with parallel spins.", "Band gap (r²SCAN): 4.58 eV, direct, at Γ.", "Band gap in r²SCAN, with spin–orbit coupling: 4.27 eV, against 4.58 eV without it. With it the gap is direct, or nearly so.", "In r²SCAN the coupling raises the formation energy by 0.015 eV per atom, to −1.695."]}, "run_times": {"this_calculation": ["r²SCAN single point, 2 runs (2 atoms): 1 s (4×4×4 k-mesh) and 5 s (5×5×5 k-mesh, spin-polarised) on 4 vCPUs (Intel Xeon).", "r²SCAN relaxation, 2 runs (2 atoms): 2 s (5×5×5 k-mesh, 4 steps) and 2 s (432 k-points, 2 steps) on 4 vCPUs (Intel Xeon).", "r²SCAN single point with band energies, 2 runs (2 atoms, 5×5×5 k-mesh): 1 s (bands at 29 k-points) and 1 s (bands at 2 k-points) on 4 vCPUs (Intel Xeon).", "r²SCAN+SOC single point with band energies, 2 runs (2 atoms, 4×4×4 k-mesh): 5 s (bands at 6 k-points) and 7 s (with a search for the band edges over many further k-points) on 4 vCPUs (Intel Xeon).", "Together these used 96 vCPU-seconds."]}}